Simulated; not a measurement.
{"pair": "Mg–W", "atomic_numbers": [12, 74], "series": ["Short-range repulsion between Mg and another atom", "Short-range repulsion between W and another atom"], "about": "The energy of two neutral atoms as they're pushed together, over that of the separate atoms in the same method. It sets how an ion scatters and slows in plasma etching, sputtering and implantation. Each value is that of the lowest electronic state found with the nuclei at rest. A real collision can be too fast to stay in that state, and can eject electrons, and in a solid the neighbours change the last few eV.", "method": "All-electron calculations in PySCF, spin-unrestricted, with scalar relativity (spin-free X2C), Gaussian nuclei, density fitting and no spin–orbit coupling. The basis is Dyall's uncontracted all-electron triple-zeta one, to which we added even-tempered diffuse functions, and d and f functions in its gaps. It has no counterpoise correction. Of the functionals, r²SCAN is the main one, and only ωB97M-V has a term for dispersion.", "search": "At each distance r²SCAN searched the spins and the numbers of filled σ, π, δ and φ orbitals, in the like double-zeta basis, with real orbitals and the symmetry C2v. It moved one electron at a time, tried the neighbouring distances' configurations and orbitals, and tried opposite spins on the two atoms. The other methods ranked up to twelve of its configurations within 2 eV of its lowest, in that basis. Its own lowest few and each of theirs were then run in the triple-zeta basis, where each method gives its lowest. They all start from r²SCAN's orbitals, so they can miss a state that it puts higher or lacks, as where Hartree–Fock would part the two spins further, or slide into another of the same symmetry. No solution's stability was tested, so one may be a saddle point, and too high. For each free atom, up to eight within 2 eV were run in every method. A d-block atom was also run from every high-spin filling of its s and d orbitals, and of their hybrids. Under about 100 eV, Hartree–Fock then made a like search of its own for the pair, and gives the lower of its two results. MP2 and CCSD(T) weren't run on that search's states.", "correlated_methods": "CCSD(T) is unrestricted MP2 in the triple-zeta basis, plus the difference between CCSD(T) and MP2 in the double-zeta one, without its highest empty orbitals. For the pair it's the lowest over the configurations that are lowest in r²SCAN, ωB97M-V or MP2. A run with an amplitude over 0.6 has broken down, and isn't counted, for the pair or for an atom. CCSD(T) also needs the same Hartree–Fock determinant in both bases. So under 100 eV it isn't given where a jump in the difference between their MP2 correlation energies suggests otherwise, as at about 0.2% of points. MP2 and CCSD(T) correlate the outer 38 of the 86 electrons, and are given only at distances where a gap still lies between those and the rest. In MP2 tests of four heavy pairs that freeze shallow shells, that raised the repulsion by up to 4% at 20 to 110 eV, and by up to 16% at a few eV.", "formulas": "ZBL, Kr–C and Molière aren't calculations of this pair. They're the general screened Coulomb formulas that simulators of sputtering and implantation use, with the last two on Firsov's screening length, as in SDTrimSP's manual (Mutzke et al., report IPP 2019-02).", "numerical_checks": "A sample of 89 pairs was searched again, about twice as widely. Atoms with open d shells are the hardest to search, and there is one such atom in 39 of those pairs, and two in 14. Of the sample's 1845 distances, the second search was over 0.05 eV lower at 5 (at worst by 0.08 eV, for Mg–La at 2.2 Å, or 4% of its energy of 2.11 eV), and the first at 4 (at worst by 0.12 eV, for Br–Zr at 2 Å, or 7.1% of its energy of -1.67 eV). At 24 test geometries of 12 pairs, a much finer grid, exact integrals on the same density, and dropping fewer nearly dependent functions each moved r²SCAN's repulsion by at most 0.004 eV, and at most 0.7%.", "lab_check": "This sort of pair hasn't been checked against measurements, which we have only for pairs of noble gases. Pairs of noble gases missed our check against 26 curves of 14 pairs, which were fitted to the scattering of fast beams between 1954 and 1974, and mostly come from one review (Leonas, Sov. Phys. Usp. 15, 266 (1973)). At the middles of those curves, from 0.4 to 78 eV, r²SCAN's closest approach is off by a mean 5.4% (the mark was 5%, the signed mean is +3.7% and the worst 13%), CCSD(T)'s by 5.4% and the ZBL formula's by 9.7%. In its changes between pairs, of a mean 0.61 Å, r²SCAN is off by 21% (the mark was a third), with the right sign in 219 of the 222 over 0.1 Å.", "doubts": ["All the methods lack spin–orbit coupling, which is strong in W. In rough tests of six pairs with W, Pt, Pb or Bi (smeared r²SCAN without spin, in the double-zeta basis), it raised the repulsion by 8 to 48% at 2 to 5 eV, and moved it by up to 5% near 35 eV, and by at most 0.6% over 200 eV. So the last few eV are probably too low, and the free atom's spin needn't be the real one's.", "Some of these results are doubtful; see the notes after them."], "free_atoms_in_r²SCAN": {"Mg": {"spin": 0, "highest_filled_level_eV": -4.82}, "W": {"spin": 6, "highest_filled_level_eV": -4.3}}, "energies_eV": [{"distance_Å": 0.25, "r²SCAN": 8435.2, "LDA": 8422.1, "PBE0": 8433.4, "ωB97M-V": 8436.3, "Hartree–Fock": 8439.9, "MP2": 8432.1, "CCSD(T)": 8433.9, "ZBL": 9154.0, "Kr–C": 8609.8, "Molière": 8680.2}, {"distance_Å": 0.3, "r²SCAN": 5356.3, "LDA": 5346.4, "PBE0": 5354.5, "ωB97M-V": 5356.7, "Hartree–Fock": 5357.1, "MP2": 5350.7, "CCSD(T)": 5352.3, "ZBL": 5924.9, "Kr–C": 5576.6, "Molière": 5841.7}, {"distance_Å": 0.35, "r²SCAN": 3568.9, "LDA": 3560.4, "PBE0": 3567.7, "ωB97M-V": 3569.4, "Hartree–Fock": 3570.6, "MP2": 3563.2, "CCSD(T)": 3565.1, "ZBL": 4003.6, "Kr–C": 3763.1, "Molière": 4112.7}, {"distance_Å": 0.4, "r²SCAN": 2479.7, "LDA": 2471.9, "PBE0": 2478.8, "ωB97M-V": 2480.3, "Hartree–Fock": 2482.8, "MP2": 2474.6, "CCSD(T)": 2476.6, "ZBL": 2797.9, "Kr–C": 2620.4, "Molière": 2988.1}, {"distance_Å": 0.45, "r²SCAN": 1773.2, "LDA": 1765.9, "PBE0": 1772.4, "ωB97M-V": 1773.8, "Hartree–Fock": 1777.1, "MP2": 1768.7, "CCSD(T)": 1770.7, "ZBL": 2008.9, "Kr–C": 1871.4, "Molière": 2220.4}, {"distance_Å": 0.5, "r²SCAN": 1287.7, "LDA": 1281.4, "PBE0": 1287.2, "ωB97M-V": 1288.4, "Hartree–Fock": 1291.1, "MP2": 1283.6, "CCSD(T)": 1285.7, "ZBL": 1474.6, "Kr–C": 1364.9, "Molière": 1677.6}, {"distance_Å": 0.6, "r²SCAN": 701.7, "LDA": 696.8, "PBE0": 701.4, "ωB97M-V": 702.2, "Hartree–Fock": 704.5, "MP2": 698.2, "CCSD(T)": 699.6, "ZBL": 836.9, "Kr–C": 763.7, "Molière": 991.9}, {"distance_Å": 0.7, "r²SCAN": 408.1, "LDA": 404.0, "PBE0": 407.9, "ωB97M-V": 408.4, "Hartree–Fock": 410.7, "MP2": 405.5, "CCSD(T)": 406.5, "ZBL": 500.4, "Kr–C": 450.3, "Molière": 605.6}, {"distance_Å": 0.8, "r²SCAN": 254.1, "LDA": 250.4, "PBE0": 254.0, "ωB97M-V": 254.3, "Hartree–Fock": 257.2, "MP2": 252.5, "CCSD(T)": 253.2, "ZBL": 311.1, "Kr–C": 276.1, "Molière": 378.0}, {"distance_Å": 0.9, "r²SCAN": 164.9, "LDA": 161.4, "PBE0": 165.0, "ωB97M-V": 165.3, "Hartree–Fock": 169.8, "MP2": 164.1, "CCSD(T)": 164.9, "ZBL": 199.3, "Kr–C": 174.2, "Molière": 239.9}, {"distance_Å": 1.0, "r²SCAN": 108.6, "LDA": 105.4, "PBE0": 108.7, "ωB97M-V": 108.9, "Hartree–Fock": 113.2, "MP2": 107.8, "CCSD(T)": 108.4, "ZBL": 130.8, "Kr–C": 112.4, "Molière": 154.1}, {"distance_Å": 1.1, "r²SCAN": 72.04, "LDA": 69.52, "PBE0": 72.31, "ωB97M-V": 72.46, "Hartree–Fock": 75.88, "MP2": 71.7, "CCSD(T)": 72.19, "ZBL": 87.75, "Kr–C": 73.74, "Molière": 100.0}, {"distance_Å": 1.2, "r²SCAN": 47.53, "LDA": 45.23, "PBE0": 47.7, "ωB97M-V": 47.73, "Hartree–Fock": 51.3, "MP2": 47.28, "CCSD(T)": 47.61, "ZBL": 59.95, "Kr–C": 49.0, "Molière": 65.47}, {"distance_Å": 1.3, "r²SCAN": 31.63, "LDA": 29.65, "PBE0": 31.81, "ωB97M-V": 31.79, "Hartree–Fock": 35.28, "MP2": 31.32, "CCSD(T)": 31.57, "ZBL": 41.66, "Kr–C": 32.89, "Molière": 43.15}, {"distance_Å": 1.4, "r²SCAN": 21.55, "LDA": 19.83, "PBE0": 21.74, "ωB97M-V": 21.68, "Hartree–Fock": 24.91, "MP2": 21.31, "CCSD(T)": 21.49, "ZBL": 29.4, "Kr–C": 22.26, "Molière": 28.61}, {"distance_Å": 1.5, "r²SCAN": 15.12, "LDA": 13.6, "PBE0": 15.31, "ωB97M-V": 15.24, "Hartree–Fock": 17.74, "MP2": 14.98, "CCSD(T)": 15.08, "ZBL": 21.04, "Kr–C": 15.16, "Molière": 19.06}, {"distance_Å": 1.6, "r²SCAN": 10.95, "LDA": 9.591, "PBE0": 11.15, "ωB97M-V": 11.08, "Hartree–Fock": 12.75, "MP2": 11.01, "CCSD(T)": 10.97, "ZBL": 15.26, "Kr–C": 10.38, "Molière": 12.76}, {"distance_Å": 1.8, "r²SCAN": 5.519, "LDA": 4.574, "PBE0": 5.59, "ωB97M-V": 5.514, "Hartree–Fock": 6.703, "MP2": 5.369, "CCSD(T)": 5.365, "ZBL": 8.305, "Kr–C": 4.932, "Molière": 5.783}, {"distance_Å": 2.0, "r²SCAN": 2.301, "LDA": 1.579, "PBE0": 2.345, "ωB97M-V": 2.338, "Hartree–Fock": 3.475, "MP2": 2.253, "CCSD(T)": 2.209, "ZBL": 4.702, "Kr–C": 2.375, "Molière": 2.653}, {"distance_Å": 2.2, "r²SCAN": 0.551, "LDA": -0.074, "PBE0": 0.601, "ωB97M-V": 0.659, "Hartree–Fock": 1.71, "MP2": 0.521, "CCSD(T)": 0.519, "ZBL": 2.747, "Kr–C": 1.156, "Molière": 1.23}, {"distance_Å": 2.4, "r²SCAN": -0.335, "LDA": -0.851, "PBE0": -0.265, "ωB97M-V": -0.154, "Hartree–Fock": 0.752, "MP2": -0.286, "CCSD(T)": -0.299, "ZBL": 1.645, "Kr–C": 0.567, "Molière": 0.575}, {"distance_Å": 2.6, "r²SCAN": -0.714, "LDA": -1.133, "PBE0": -0.63, "ωB97M-V": -0.478, "Hartree–Fock": 0.257, "MP2": -0.575, "CCSD(T)": -0.615, "ZBL": 1.004, "Kr–C": 0.281, "Molière": 0.27}], "closest_approach": {"about": "The turning point of a head-on collision with that energy in the centre-of-mass frame, by interpolating each method's energies.", "values": [{"energy_eV": 1, "distance_Å": {"r²SCAN": 2.134, "LDA": 2.056, "PBE0": 2.14, "ωB97M-V": 2.146, "Hartree–Fock": 2.335, "MP2": 2.129, "CCSD(T)": 2.127, "ZBL": 2.602, "Kr–C": 2.241, "Molière": 2.254}, "formulas'_errors_in_%_of_r²SCAN's_distance": {"ZBL": 21.9, "Kr–C": 5.0, "Molière": 5.6}, "of_the_methods_but_Hartree–Fock": {"spread_in_%_of_r²SCAN's_distance": 4.2, "against_ZBL": "all stop the atoms closer together"}}, {"energy_eV": 3, "distance_Å": {"r²SCAN": 1.945, "LDA": 1.891, "PBE0": 1.949, "ωB97M-V": 1.947, "Hartree–Fock": 2.043, "MP2": 1.94, "CCSD(T)": 1.937, "ZBL": 2.167, "Kr–C": 1.936, "Molière": 1.968}, "formulas'_errors_in_%_of_r²SCAN's_distance": {"ZBL": 11.4, "Kr–C": -0.5, "Molière": 1.2}, "of_the_methods_but_Hartree–Fock": {"spread_in_%_of_r²SCAN's_distance": 3.0, "against_ZBL": "all stop the atoms closer together"}}, {"energy_eV": 10, "distance_Å": {"r²SCAN": 1.628, "LDA": 1.588, "PBE0": 1.633, "ωB97M-V": 1.631, "Hartree–Fock": 1.675, "MP2": 1.629, "CCSD(T)": 1.627, "ZBL": 1.737, "Kr–C": 1.61, "Molière": 1.661}, "formulas'_errors_in_%_of_r²SCAN's_distance": {"ZBL": 6.7, "Kr–C": -1.1, "Molière": 2.1}, "of_the_methods_but_Hartree–Fock": {"spread_in_%_of_r²SCAN's_distance": 2.8, "against_ZBL": "all stop the atoms closer together"}}, {"energy_eV": 30, "distance_Å": {"r²SCAN": 1.313, "LDA": 1.297, "PBE0": 1.315, "ωB97M-V": 1.315, "Hartree–Fock": 1.346, "MP2": 1.311, "CCSD(T)": 1.313, "ZBL": 1.394, "Kr–C": 1.323, "Molière": 1.388}, "formulas'_errors_in_%_of_r²SCAN's_distance": {"ZBL": 6.1, "Kr–C": 0.8, "Molière": 5.7}, "of_the_methods_but_Hartree–Fock": {"spread_in_%_of_r²SCAN's_distance": 1.4, "against_ZBL": "all stop the atoms closer together"}}, {"energy_eV": 100, "distance_Å": {"r²SCAN": 1.02, "LDA": 1.013, "PBE0": 1.02, "ωB97M-V": 1.021, "Hartree–Fock": 1.031, "MP2": 1.018, "CCSD(T)": 1.02, "ZBL": 1.067, "Kr–C": 1.027, "Molière": 1.1}, "formulas'_errors_in_%_of_r²SCAN's_distance": {"ZBL": 4.6, "Kr–C": 0.7, "Molière": 7.9}, "of_the_methods_but_Hartree–Fock": {"spread_in_%_of_r²SCAN's_distance": 0.8, "against_ZBL": "all stop the atoms closer together"}}, {"energy_eV": 300, "distance_Å": {"r²SCAN": 0.764, "LDA": 0.761, "PBE0": 0.764, "ωB97M-V": 0.764, "Hartree–Fock": 0.766, "MP2": 0.762, "CCSD(T)": 0.763, "ZBL": 0.808, "Kr–C": 0.783, "Molière": 0.85}, "formulas'_errors_in_%_of_r²SCAN's_distance": {"ZBL": 5.8, "Kr–C": 2.5, "Molière": 11.4}, "of_the_methods_but_Hartree–Fock": {"spread_in_%_of_r²SCAN's_distance": 0.4, "against_ZBL": "all stop the atoms closer together"}}, {"energy_eV": 1000, "distance_Å": {"r²SCAN": 0.54, "LDA": 0.54, "PBE0": 0.54, "ωB97M-V": 0.541, "Hartree–Fock": 0.541, "MP2": 0.54, "CCSD(T)": 0.54, "ZBL": 0.567, "Kr–C": 0.552, "Molière": 0.598}, "formulas'_errors_in_%_of_r²SCAN's_distance": {"ZBL": 5.0, "Kr–C": 2.2, "Molière": 10.7}, "of_the_methods_but_Hartree–Fock": {"spread_in_%_of_r²SCAN's_distance": 0.2, "against_ZBL": "all stop the atoms closer together"}}, {"energy_eV": 3000, "distance_Å": {"r²SCAN": 0.3733, "LDA": 0.3729, "PBE0": 0.3732, "ωB97M-V": 0.3733, "Hartree–Fock": 0.3734, "MP2": 0.373, "CCSD(T)": 0.3731, "ZBL": 0.3899, "Kr–C": 0.3809, "Molière": 0.3994}, "formulas'_errors_in_%_of_r²SCAN's_distance": {"ZBL": 4.5, "Kr–C": 2.0, "Molière": 7.0}, "of_the_methods_but_Hartree–Fock": {"spread_in_%_of_r²SCAN's_distance": 0.1, "against_ZBL": "all stop the atoms closer together"}}]}, "momentum_transfer_cross_section": {"about": "The classical scattering integral of 1 − cos θ over the impact area, at that energy in the centre-of-mass frame, by our own quadrature. A calculated curve counts only where it's positive, so the pair's attraction is left out. The nuclear stopping is the energy that the moving atom loses to one at rest, integrated over the impact area, and so is that area times half its loss in a head-on collision. It's for the elements' mean masses, and leaves out electronic stopping.", "values": [{"energy_eV": 100, "area_Å²": {"r²SCAN": 3.84, "LDA": 3.78, "PBE0": 3.85, "ωB97M-V": 3.85, "Hartree–Fock": 3.94, "MP2": 3.83, "CCSD(T)": 3.85, "ZBL": 4.21, "Kr–C": 3.89, "Molière": 4.39}, "formulas'_errors_in_%_of_r²SCAN's_area": {"ZBL": 9.5, "Kr–C": 1.1, "Molière": 14.3}, "nuclear_stopping": {"Mg on W": {"energy_in_the_laboratory_eV": 113, "eV_Å²": {"r²SCAN": 89.7, "ZBL": 98.3}}, "W on Mg": {"energy_in_the_laboratory_eV": 856, "eV_Å²": {"r²SCAN": 679.0, "ZBL": 744.0}}}}, {"energy_eV": 300, "area_Å²": {"r²SCAN": 2.26, "LDA": 2.24, "PBE0": 2.26, "ωB97M-V": 2.26, "Hartree–Fock": 2.28, "MP2": 2.25, "CCSD(T)": 2.25, "ZBL": 2.49, "Kr–C": 2.33, "Molière": 2.72}, "formulas'_errors_in_%_of_r²SCAN's_area": {"ZBL": 10.2, "Kr–C": 3.2, "Molière": 20.7}, "nuclear_stopping": {"Mg on W": {"energy_in_the_laboratory_eV": 340, "eV_Å²": {"r²SCAN": 158.0, "ZBL": 174.0}}, "W on Mg": {"energy_in_the_laboratory_eV": 2569, "eV_Å²": {"r²SCAN": 1200.0, "ZBL": 1320.0}}}}, {"energy_eV": 1000, "area_Å²": {"r²SCAN": 1.15, "LDA": 1.14, "PBE0": 1.15, "ωB97M-V": 1.15, "Hartree–Fock": 1.15, "MP2": 1.14, "CCSD(T)": 1.15, "ZBL": 1.28, "Kr–C": 1.21, "Molière": 1.43}, "formulas'_errors_in_%_of_r²SCAN's_area": {"ZBL": 11.4, "Kr–C": 5.3, "Molière": 24.8}, "nuclear_stopping": {"Mg on W": {"energy_in_the_laboratory_eV": 1132, "eV_Å²": {"r²SCAN": 268.0, "ZBL": 299.0}}, "W on Mg": {"energy_in_the_laboratory_eV": 8564, "eV_Å²": {"r²SCAN": 2030.0, "ZBL": 2260.0}}}}, {"energy_eV": 3000, "area_Å²": {"r²SCAN": 0.579, "LDA": 0.577, "PBE0": 0.579, "ωB97M-V": 0.579, "Hartree–Fock": 0.579, "MP2": 0.578, "CCSD(T)": 0.578, "ZBL": 0.633, "Kr–C": 0.603, "Molière": 0.689}, "formulas'_errors_in_%_of_r²SCAN's_area": {"ZBL": 9.4, "Kr–C": 4.1, "Molière": 18.9}, "nuclear_stopping": {"Mg on W": {"energy_in_the_laboratory_eV": 3397, "eV_Å²": {"r²SCAN": 406.0, "ZBL": 444.0}}, "W on Mg": {"energy_in_the_laboratory_eV": 25692, "eV_Å²": {"r²SCAN": 3070.0, "ZBL": 3350.0}}}}]}, "electronic_states": {"about": "In r²SCAN. The screening is the energy as a share of the bare nuclei's repulsion. The spin is the excess of electrons with one spin over those with the other, or 2S. Where S² is well over S(S + 1), the determinant mixes several spin states, and its spin needn't be the true ground state's. Other methods' spins are given where their lowest configuration's differs. A dipole is positive if the second atom's end is. The next configuration's energy is over the lowest's, and is given only where one that was run lies within 1 eV. It has to differ in its numbers of σ, π, δ or φ electrons, or of doubly filled orbitals.", "values": [{"distance_Å": 0.25, "screening": 0.165, "electrons": "32 σ, 34 π, 16 δ, 4 φ", "spin": 2, "S²": 2.02, "highest_filled_level_eV": -4.8, "dipole_D": 2.13, "next_configuration_eV": 0.25, "starts_tried": 11}, {"distance_Å": 0.3, "screening": 0.126, "electrons": "32 σ, 34 π, 16 δ, 4 φ", "spin": 2, "S²": 2.03, "highest_filled_level_eV": -5.7, "dipole_D": -0.16, "starts_tried": 10}, {"distance_Å": 0.35, "screening": 0.0977, "electrons": "32 σ, 34 π, 16 δ, 4 φ", "spin": 2, "S²": 2.02, "highest_filled_level_eV": -5.37, "dipole_D": -0.62, "starts_tried": 10}, {"distance_Å": 0.4, "screening": 0.0776, "electrons": "32 σ, 34 π, 16 δ, 4 φ", "spin": 2, "S²": 2.02, "highest_filled_level_eV": -5.02, "dipole_D": -1.23, "next_configuration_eV": 0.61, "starts_tried": 11}, {"distance_Å": 0.45, "screening": 0.0624, "electrons": "32 σ, 34 π, 16 δ, 4 φ", "spin": 2, "S²": 2.04, "highest_filled_level_eV": -4.7, "dipole_D": -2.35, "next_configuration_eV": 0.08, "starts_tried": 16}, {"distance_Å": 0.5, "screening": 0.0504, "electrons": "32 σ, 34 π, 16 δ, 4 φ", "spin": 4, "S²": 6.0, "highest_filled_level_eV": -3.84, "dipole_D": 2.62, "spin_in_other_methods": {"LDA": 2, "PBE0": 2, "ωB97M-V": 2}, "next_configuration_eV": 0.03, "starts_tried": 17}, {"distance_Å": 0.6, "screening": 0.0329, "electrons": "32 σ, 34 π, 16 δ, 4 φ", "spin": 2, "S²": 2.28, "highest_filled_level_eV": -5.22, "dipole_D": 1.52, "starts_tried": 12}, {"distance_Å": 0.7, "screening": 0.0223, "electrons": "32 σ, 34 π, 16 δ, 4 φ", "spin": 2, "S²": 2.17, "highest_filled_level_eV": -4.71, "dipole_D": 2.15, "next_configuration_eV": 0.91, "starts_tried": 12}, {"distance_Å": 0.8, "screening": 0.0159, "electrons": "32 σ, 34 π, 16 δ, 4 φ", "spin": 2, "S²": 2.1, "highest_filled_level_eV": -4.12, "dipole_D": 2.26, "next_configuration_eV": 0.51, "starts_tried": 16}, {"distance_Å": 0.9, "screening": 0.0116, "electrons": "32 σ, 34 π, 16 δ, 4 φ", "spin": 2, "S²": 2.01, "highest_filled_level_eV": -3.59, "dipole_D": 0.9, "next_configuration_eV": 0.5, "starts_tried": 21}, {"distance_Å": 1.0, "screening": 0.00849, "electrons": "32 σ, 34 π, 16 δ, 4 φ", "spin": 2, "S²": 2.02, "highest_filled_level_eV": -3.51, "dipole_D": -0.32, "spin_in_other_methods": {"Hartree–Fock": 4}, "next_configuration_eV": 0.42, "starts_tried": 22}, {"distance_Å": 1.1, "screening": 0.0062, "electrons": "32 σ, 35 π, 15 δ, 4 φ", "spin": 2, "S²": 2.11, "highest_filled_level_eV": -3.02, "dipole_D": -0.23, "spin_in_other_methods": {"Hartree–Fock": 4, "MP2": 4, "CCSD(T)": 4}, "next_configuration_eV": 0.04, "starts_tried": 27}, {"distance_Å": 1.2, "screening": 0.00446, "electrons": "32 σ, 36 π, 14 δ, 4 φ", "spin": 2, "S²": 2.16, "highest_filled_level_eV": -3.43, "dipole_D": -0.14, "spin_in_other_methods": {"Hartree–Fock": 4}, "next_configuration_eV": 0.44, "starts_tried": 27}, {"distance_Å": 1.3, "screening": 0.00322, "electrons": "32 σ, 36 π, 14 δ, 4 φ", "spin": 2, "S²": 2.18, "highest_filled_level_eV": -3.69, "dipole_D": -0.08, "spin_in_other_methods": {"Hartree–Fock": 4}, "next_configuration_eV": 0.82, "starts_tried": 18}, {"distance_Å": 1.4, "screening": 0.00236, "electrons": "32 σ, 36 π, 14 δ, 4 φ", "spin": 2, "S²": 2.21, "highest_filled_level_eV": -3.89, "dipole_D": -0.03, "next_configuration_eV": 0.84, "starts_tried": 19}, {"distance_Å": 1.5, "screening": 0.00177, "electrons": "32 σ, 36 π, 14 δ, 4 φ", "spin": 2, "S²": 2.26, "highest_filled_level_eV": -3.82, "dipole_D": -0.07, "spin_in_other_methods": {"Hartree–Fock": 6}, "next_configuration_eV": 0.6, "starts_tried": 18}, {"distance_Å": 1.6, "screening": 0.00137, "electrons": "32 σ, 36 π, 14 δ, 4 φ", "spin": 2, "S²": 2.29, "highest_filled_level_eV": -3.76, "dipole_D": -0.21, "spin_in_other_methods": {"Hartree–Fock": 6}, "next_configuration_eV": 0.09, "starts_tried": 22}, {"distance_Å": 1.8, "screening": 0.000777, "electrons": "34 σ, 34 π, 14 δ, 4 φ", "spin": 6, "S²": 12.02, "highest_filled_level_eV": -3.91, "dipole_D": 0.23, "spin_in_other_methods": {"LDA": 4}, "next_configuration_eV": 0.0, "starts_tried": 21}, {"distance_Å": 2.0, "screening": 0.00036, "electrons": "34 σ, 34 π, 14 δ, 4 φ", "spin": 6, "S²": 12.02, "highest_filled_level_eV": -3.93, "dipole_D": 0.33, "next_configuration_eV": 0.47, "starts_tried": 19}, {"distance_Å": 2.2, "screening": 9.47e-05, "electrons": "34 σ, 34 π, 14 δ, 4 φ", "spin": 6, "S²": 12.02, "highest_filled_level_eV": -3.99, "dipole_D": 0.29, "next_configuration_eV": 0.88, "starts_tried": 18}, {"distance_Å": 2.4, "screening": -6.29e-05, "electrons": "34 σ, 34 π, 14 δ, 4 φ", "spin": 6, "S²": 12.02, "highest_filled_level_eV": -4.05, "dipole_D": 0.17, "starts_tried": 18}, {"distance_Å": 2.6, "screening": -0.000145, "electrons": "34 σ, 34 π, 14 δ, 4 φ", "spin": 6, "S²": 12.03, "highest_filled_level_eV": -4.11, "dipole_D": 0.02, "starts_tried": 18}]}, "convergence_with_the_basis": [{"distance_Å": 0.4, "r²SCAN_eV": {"double_zeta": 2505.7, "triple_zeta": 2479.7, "quadruple_zeta": 2475.8}, "triple_over_quadruple_in_%": 0.2}, {"distance_Å": 0.8, "r²SCAN_eV": {"double_zeta": 257.8, "triple_zeta": 254.1, "quadruple_zeta": 253.5}, "triple_over_quadruple_in_%": 0.3}, {"distance_Å": 1.3, "r²SCAN_eV": {"double_zeta": 31.9, "triple_zeta": 31.63, "quadruple_zeta": 31.53}, "triple_over_quadruple_in_%": 0.3}, {"distance_Å": 2.0, "r²SCAN_eV": {"double_zeta": 2.311, "triple_zeta": 2.301, "quadruple_zeta": 2.295}, "triple_over_quadruple_in_%": 0.3}], "against_VASP": {"about": "How close VASP's PAW files can come. These are other runs than those above: r²SCAN without spin and with Fermi smearing of 0.3 eV, for the pair and its atoms, so that both codes treat spin and occupations alike. The values are free energies. VASP had its PBE-made files, a cubic box of 11 Å and the stated cutoff. Its error is against PySCF with all electrons, and includes those of its frozen cores, its overlapping spheres, its cutoff and its box, and that of PySCF's basis. The box's reached 3.5% in tests with Cs, at 3 eV. VASP's error is given as a percentage only where the all-electron repulsion is over 3 eV. A null is a run that didn't converge or finish, as VASP's may not where its spheres overlap far.", "values": [{"distance_Å": 0.9, "all_electrons_eV": 162.3, "VASP_eV": {"Mg and W at 400 eV": 40.37, "Mg_pv and W_sv at 500 eV": 183.0, "Mg_sv_GW and W_sv_GW at 900 eV": 180.9}, "error_in_%": {"Mg and W at 400 eV": -75.1, "Mg_pv and W_sv at 500 eV": 12.7, "Mg_sv_GW and W_sv_GW at 900 eV": 11.5}}, {"distance_Å": 1.0, "all_electrons_eV": 106.2, "VASP_eV": {"Mg and W at 400 eV": 31.61, "Mg_pv and W_sv at 500 eV": 113.7, "Mg_sv_GW and W_sv_GW at 900 eV": 114.1}, "error_in_%": {"Mg and W at 400 eV": -70.2, "Mg_pv and W_sv at 500 eV": 7.0, "Mg_sv_GW and W_sv_GW at 900 eV": 7.4}}, {"distance_Å": 1.1, "all_electrons_eV": 69.49, "VASP_eV": {"Mg and W at 400 eV": 25.14, "Mg_pv and W_sv at 500 eV": 71.38, "Mg_sv_GW and W_sv_GW at 900 eV": 72.47}, "error_in_%": {"Mg and W at 400 eV": -63.8, "Mg_pv and W_sv at 500 eV": 2.7, "Mg_sv_GW and W_sv_GW at 900 eV": 4.3}}, {"distance_Å": 1.2, "all_electrons_eV": 45.14, "VASP_eV": {"Mg and W at 400 eV": 19.8, "Mg_pv and W_sv at 500 eV": 45.56, "Mg_sv_GW and W_sv_GW at 900 eV": 46.27}, "error_in_%": {"Mg and W at 400 eV": -56.1, "Mg_pv and W_sv at 500 eV": 0.9, "Mg_sv_GW and W_sv_GW at 900 eV": 2.5}}, {"distance_Å": 1.3, "all_electrons_eV": 29.35, "VASP_eV": {"Mg and W at 400 eV": 15.39, "Mg_pv and W_sv at 500 eV": 29.88, "Mg_sv_GW and W_sv_GW at 900 eV": 29.87}, "error_in_%": {"Mg and W at 400 eV": -47.6, "Mg_pv and W_sv at 500 eV": 1.8, "Mg_sv_GW and W_sv_GW at 900 eV": 1.8}}, {"distance_Å": 1.4, "all_electrons_eV": 19.27, "VASP_eV": {"Mg and W at 400 eV": 11.79, "Mg_pv and W_sv at 500 eV": 20.15, "Mg_sv_GW and W_sv_GW at 900 eV": 19.58}, "error_in_%": {"Mg and W at 400 eV": -38.8, "Mg_pv and W_sv at 500 eV": 4.5, "Mg_sv_GW and W_sv_GW at 900 eV": 1.6}}, {"distance_Å": 1.5, "all_electrons_eV": 12.82, "VASP_eV": {"Mg and W at 400 eV": 8.887, "Mg_pv and W_sv at 500 eV": 13.75, "Mg_sv_GW and W_sv_GW at 900 eV": 13.01}, "error_in_%": {"Mg and W at 400 eV": -30.7, "Mg_pv and W_sv at 500 eV": 7.2, "Mg_sv_GW and W_sv_GW at 900 eV": 1.5}}, {"distance_Å": 1.6, "all_electrons_eV": 8.594, "VASP_eV": {"Mg and W at 400 eV": 6.531, "Mg_pv and W_sv at 500 eV": 9.294, "Mg_sv_GW and W_sv_GW at 900 eV": 8.696}, "error_in_%": {"Mg and W at 400 eV": -24.0, "Mg_pv and W_sv at 500 eV": 8.1, "Mg_sv_GW and W_sv_GW at 900 eV": 1.2}}, {"distance_Å": 1.8, "all_electrons_eV": 3.643, "VASP_eV": {"Mg and W at 400 eV": 3.064, "Mg_pv and W_sv at 500 eV": 3.836, "Mg_sv_GW and W_sv_GW at 900 eV": 3.663}, "error_in_%": {"Mg and W at 400 eV": -15.9, "Mg_pv and W_sv at 500 eV": 5.3, "Mg_sv_GW and W_sv_GW at 900 eV": 0.5}}, {"distance_Å": 2.0, "all_electrons_eV": 1.097, "VASP_eV": {"Mg and W at 400 eV": 0.925, "Mg_pv and W_sv at 500 eV": 1.146, "Mg_sv_GW and W_sv_GW at 900 eV": 1.101}}, {"distance_Å": 2.2, "all_electrons_eV": -0.194, "VASP_eV": {"Mg and W at 400 eV": -0.246, "Mg_pv and W_sv at 500 eV": -0.166, "Mg_sv_GW and W_sv_GW at 900 eV": -0.189}}]}, "notes_on_the_results": {"doubts": ["At 0.9 Å a coupled-cluster amplitude is over 0.25, so one determinant describes the pair poorly, and MP2 and CCSD(T) are less sure there."]}, "run_times": ["a free atom's levels in PySCF, in r²SCAN and then Hartree–Fock, to choose its frozen core, 2 runs (1 atoms): 2 to 18 s each on 16 vCPUs (AMD EPYC).", "all-electron runs of a free atom in PySCF: a search of its configurations in r²SCAN, and then LDA, PBE0, ωB97M-V, Hartree–Fock, MP2 and CCSD(T), 2 runs (1 atoms): 10 to 309 s each on 16 vCPUs (AMD EPYC).", "all-electron runs of the pair at each distance in PySCF: a search of its configurations in r²SCAN, and then LDA, PBE0, ωB97M-V, Hartree–Fock, MP2 and CCSD(T) (2 atoms): 5,753 s on 32 vCPUs (AMD EPYC).", "a search of the pair's configurations, in all-electron Hartree–Fock in PySCF (2 atoms): 3,144 s on 16 vCPUs (AMD EPYC).", "all-electron runs of a free atom in PySCF, from each high-spin filling of its s and d orbitals: r²SCAN, LDA, PBE0, ωB97M-V, Hartree–Fock, MP2 and CCSD(T) (1 atoms): 292 s on 16 vCPUs (Intel Xeon).", "all-electron r²SCAN single points without spin in PySCF, of the pair and its atoms (2 atoms): 136 s on 16 vCPUs (AMD EPYC)."]}